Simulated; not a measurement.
{"formula": "CsRbCl6", "space_group": "P2/m", "property": "effective masses", "method": {"name": "r²SCAN+rVV10 without spin–orbit coupling or phonons, as the bare bands' conductivity masses, averaged over each edge's carriers at 300 K", "program": "The DFT code and BoltzTraP2 26.3.1", "known_error": "We have no test on bands as narrow as its holes', whose masses depend strongly on the functional, and whose real carriers often hop as small polarons, while in our tests the electrons' masses of 12 semiconductors were 8% off HSE06's."}, "notes": ["A carrier's mass is the harmonic mean over directions.", "The distance to the next band is the least at one k-point, among the states within 0.1 eV of the edge.", "Coordinates of k are in the reciprocal axes of the conventional cell.", "The remaining notes are on the crystal's structure and ground state.", "DFT overbinds the Cl₃⁻ ion. In our test of the free ion, Cl⁻ and Cl₂ bind by 1.07 eV in CCSD(T), but by 1.50 in r²SCAN and 1.29 in HSE06. So a crystal that holds it can seem more stable than it is, by about that difference for each ion. In our tests on three salts of Br₃⁻ and I₃⁻, which are measured from the solid halogens, r²SCAN and HSE06 differed by under 0.1 eV, against 0.6 to 0.7 for those of F₃⁻.", "The gap of a halide in r²SCAN+rVV10 is typically 25 to 35% too narrow, by our tests."], "structure": {"cell": {"a": 5.106, "b": 5.981, "c": 7.897, "beta": 104.02}, "sites": [["Cs", "1a", 0, 0, 0], ["Rb", "1h", 0.5, 0.5, 0.5], ["Cl", "1c", 0, 0, 0.5], ["Cl", "1e", 0.5, 0.5, 0], ["Cl", "2m", 0.412, 0, 0.6973], ["Cl", "2n", 0.0995, 0.5, 0.7891]], "relaxed_in": "r²SCAN+rVV10", "starting_structure": "a calculated one from the Open Quantum Materials Database"}, "values": {"electron_mass_mₑ": 1.8, "electron_masses_by_direction_mₑ": {"at 19° from [101]": 0.65, "at 6° from [10−1]": 17, "along b": 17}, "electron_density_of_states_mass_mₑ": 5.8, "effective_density_of_conduction_states_at_300_K_per_cm3": 3.5e+20, "conduction_bottom_at": "near k = (0.14, 0.03, 0.31)", "distance_to_the_next_conduction_band_eV": 0.11, "hole_mass_mₑ": 7.0, "hole_masses_by_direction_mₑ": {"at 23° from [101]": 4.9, "at 2° from [10−1]": 7.8, "along b": 10}, "hole_density_of_states_mass_mₑ": 7.3, "effective_density_of_valence_states_at_300_K_per_cm3": 5e+20, "valence_top_at": "zone-boundary point k = (0.5, 0.5, 0)", "distance_to_the_next_valence_band_eV": 0.01}, "ground_state": {"method": "r²SCAN+rVV10", "program": "dft", "energy_above_hull_meV_per_atom": 10, "magnetic_order": "none"}, "notes_on_the_results": {"notes": ["The remaining notes are on the crystal's structure and ground state.", "The crystal's relaxation began in space group P-1 with 8 atoms in the primitive cell, and ended within 0.03 Å of the higher symmetry of space group P2/m."]}, "run_times": {"this_property": ["r²SCAN+rVV10 single point with band energies, 5 runs (8 atoms, 48 k-points): from 7 s (bands at 122 k-points) to 18 s (bands at 295 k-points) on 16 vCPUs (Intel Xeon), summing to 52 s.", "r²SCAN+rVV10 single point with band energies (8 atoms, 48 k-points, bands at 1 k-point): 5 s on 4 vCPUs (AMD EPYC).", "BoltzTraP2, band interpolation and Boltzmann transport (8 atoms, 6 bands, 648 irreducible k-points): 10 s on 4 vCPUs (AMD EPYC).", "Together these used 15 vCPU-minutes."]}}